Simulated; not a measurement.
{"formula": "BaNi2In8O15", "space_group": "Cmc2_1", "property": "electric field gradients and quadrupole couplings", "method": {"name": "r²SCAN+U (U = 2.4 eV on Ni)", "program": "our DFT code", "known_error": "In our tests on 74 crystals, none a known magnet or with a U, 83 quadrupole couplings lay typically 10% from the measured ones, but small ones can be far off, and in four salts with nearly degenerate d orbitals Fe's Mössbauer splittings were mostly 1.6 to 3 times too large."}, "notes": ["The gradients are for atoms at rest. Vzz is the tensor's principal value of largest size. A coupling is the size of eQVzz/h, for the isotope's tabulated quadrupole moment Q (Stone, IAEA, INDC(NDS)-0833, 2021). A site's number counts its element's sites in the structure's order.", "Spin–orbit coupling is left out, which can move the gradients at and beside In. In our tests it moved some heavy elements' by next to nothing, and Bi's in Bi₂Se₃ by over half.", "The gradient at Ni is less sure than the known error says. In our repeats of gradients over 0.3 × 10²¹ V/m² that passed our other checks, our DFT code's and VASP's sizes differed by over a quarter at 17 of 48 sites of Ni and 12 of 44 of Ir, against 4% of all others.", "The gradients are those of the magnetic state, whose order, uneven filling of the orbitals or slight distortion can give a site a gradient or an asymmetry that the structure's symmetry forbids. Where it makes a site's atoms differ, the largest is given. An NQR line leaves out the hyperfine field of that order, which would split it.", "The remaining notes are on the crystal's structure and ground state.", "In our tests on oxides of divalent Mn or Ni, the gap in r²SCAN with a U was mostly too narrow, by up to 1.8 eV.", "r²SCAN+U can choose the wrong magnetic order, or give one to a crystal that really has none."], "caution": "Some of these results are doubtful; see the notes after them.", "values": {"sites": {"Ba": {"Vzz_1e21_V_per_m2": -14.7, "asymmetry": 0.46, "isotope": "137Ba", "quadrupole_coupling_size_MHz": 83.8, "highest_NQR_line_MHz": 43.4}, "Ni": {"Vzz_1e21_V_per_m2": 1.39, "asymmetry": 0.8, "isotope": "61Ni", "quadrupole_coupling_size_MHz": 5.46, "highest_NQR_line_MHz": 3.01}, "In1": {"Vzz_1e21_V_per_m2": 2.93, "asymmetry": 0.21, "Vzz_axis": "at 69° to its shortest bond (to O)", "isotope": "115In", "quadrupole_coupling_size_MHz": 54.8, "highest_NQR_line_MHz": 9.09}, "In2": {"Vzz_1e21_V_per_m2": 5.68, "asymmetry": 0.48, "Vzz_axis": "at 33° to its shortest bond (to O)", "isotope": "115In", "quadrupole_coupling_size_MHz": 106, "highest_NQR_line_MHz": 17.3}, "In3": {"Vzz_1e21_V_per_m2": 5.76, "asymmetry": 0.4, "Vzz_axis": "at 36° to its shortest bond (to O)", "isotope": "115In", "quadrupole_coupling_size_MHz": 108, "highest_NQR_line_MHz": 17.7}, "In4": {"Vzz_1e21_V_per_m2": 6.7, "asymmetry": 0.28, "Vzz_axis": "at 32° to its shortest bond (to O)", "isotope": "115In", "quadrupole_coupling_size_MHz": 125, "highest_NQR_line_MHz": 20.7}, "In5": {"Vzz_1e21_V_per_m2": 3.48, "asymmetry": 0.25, "Vzz_axis": "at 58° to its shortest bond (to O)", "isotope": "115In", "quadrupole_coupling_size_MHz": 65.1, "highest_NQR_line_MHz": 10.8}, "O1": {"Vzz_1e21_V_per_m2": -5.46, "asymmetry": 0.79, "isotope": "17O", "quadrupole_coupling_size_MHz": 3.38, "highest_NQR_line_MHz": 0.926}, "O2": {"Vzz_1e21_V_per_m2": 1.96, "asymmetry": 0.03, "isotope": "17O", "quadrupole_coupling_size_MHz": 1.21, "highest_NQR_line_MHz": 0.363}, "O3": {"Vzz_1e21_V_per_m2": 4.99, "asymmetry": 0.92, "isotope": "17O", "quadrupole_coupling_size_MHz": 3.09, "highest_NQR_line_MHz": 0.828}, "O4": {"Vzz_1e21_V_per_m2": 2.82, "asymmetry": 0.3, "isotope": "17O", "quadrupole_coupling_size_MHz": 1.75, "highest_NQR_line_MHz": 0.515}, "O5": {"Vzz_1e21_V_per_m2": -2.89, "asymmetry": 0.4, "isotope": "17O", "quadrupole_coupling_size_MHz": 1.79, "highest_NQR_line_MHz": 0.521}, "O6": {"Vzz_1e21_V_per_m2": -3.83, "asymmetry": 0.32, "isotope": "17O", "quadrupole_coupling_size_MHz": 2.37, "highest_NQR_line_MHz": 0.698}, "O7": {"Vzz_1e21_V_per_m2": 3.95, "asymmetry": 0.43, "isotope": "17O", "quadrupole_coupling_size_MHz": 2.45, "highest_NQR_line_MHz": 0.709}, "O8": {"Vzz_1e21_V_per_m2": -6.57, "asymmetry": 0.1, "isotope": "17O", "quadrupole_coupling_size_MHz": 4.07, "highest_NQR_line_MHz": 1.22}, "O9": {"Vzz_1e21_V_per_m2": 3.36, "asymmetry": 0.59, "isotope": "17O", "quadrupole_coupling_size_MHz": 2.08, "highest_NQR_line_MHz": 0.589}}}, "structure": {"cell": {"a": 12.256, "b": 11.106, "c": 9.947}, "sites": [["Ba", "4a", 0, 0.2147, 0.004], ["Ni", "8b", 0.2453, 0.089, 0.0936], ["In", "4a", 0, 0.0641, 0.345], ["In", "4a", 0, 0.4424, 0.6213], ["In", "8b", 0.1314, 0.1637, 0.6288], ["In", "8b", 0.1312, 0.329, 0.3327], ["In", "8b", 0.2354, 0.4134, 0.8682], ["O", "4a", 0, 0.1067, 0.7524], ["O", "4a", 0, 0.2386, 0.4743], ["O", "4a", 0, 0.386, 0.2084], ["O", "8b", 0.1298, 0.0116, 0.4877], ["O", "8b", 0.1303, 0.1558, 0.2341], ["O", "8b", 0.1285, 0.34, 0.7172], ["O", "8b", 0.1275, 0.4749, 0.4763], ["O", "8b", 0.2452, 0.4365, 0.2254], ["O", "8b", 0.2471, 0.2502, 0.4812]], "relaxed_in": "r²SCAN+U (U = 2.4 eV on Ni)", "starting_structure": "a calculated one from the Materials Project"}, "ground_state": {"method": "r²SCAN+U", "program": "our DFT code", "energy_above_hull_meV_per_atom": 21, "magnetic_order": "antiferromagnetic"}, "notes_on_the_results": {"notes": ["By Löwdin's projections, In2's p orbital along the axis of Vzz holds 0.36 electrons, and the two across it 0.40 each on average; In3's p orbital along the axis of Vzz holds 0.38 electrons, and the two across it 0.41 each on average; In4's p orbital along the axis of Vzz holds 0.38 electrons, and the two across it 0.40 each on average. These counts move charge from anions to cations, so they compare only between sites with like neighbours, and to about 0.03 electron. In our tests an imbalance of under 0.2 electron followed the gradient poorly.", "Where the asymmetry is near 1, Vzz's sign and axis say little."]}, "run_times": {"this_property": ["Our DFT code, r²SCAN+U single point with electric field gradients (52 atoms, 60 k-points, spin-polarised): 4.8 min on 16 vCPUs (Intel Xeon).", "Our DFT code, r²SCAN+U single point (52 atoms, 60 k-points, spin-polarised): 9.1 min on 16 vCPUs (Intel Xeon).", "Together these used 3.7 vCPU-hours."]}}